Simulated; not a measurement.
{"formula": "Nd3S4", "space_group": "I-43d", "property": "Raman spectrum", "method": {"name": "harmonic modes at Γ, from force constants by perturbation theory in r²SCAN", "program": "Our DFT code, with our own scripts for the modes and their symmetries", "known_error": "In our tests on 8 metals, half of 23 measured Raman lines were met within 2.1%, but three were 13 to 15% off."}, "notes": ["Only a few kinds of bond are examined in naming a mode's motion, so it may also stretch others.", "The lines' areas aren't calculated.", "The k-points can move a metal's low modes far: in our tests a denser mesh raised one by half in one metal, and made a large imaginary one real in another.", "Wavevectors q are in the reciprocal axes of the conventional cell.", "Our tests of these vibrations against measurement had no crystal with a partly filled 4f shell in the core.", "The remaining notes are on the crystal's structure and ground state.", "Nd is calculated as trivalent, with its 4f electrons held in the core, so their moment and levels are left out. Its PAW file is pslibrary's, regenerated with an added f projector that was set by agreement with VASP."], "caution": "Some of these results are doubtful; see the notes after them.", "structure": {"cell": {"a": 8.588}, "sites": [["Nd", "12a", 0.375, 0, 0.25], ["S", "16c", 0.0739, 0.0739, 0.0739]], "relaxed_in": "r²SCAN", "starting_structure": "a calculated one from the Materials Project"}, "values": {"lines_allowed_by_symmetry": 9, "strongest_line_cm-1": null, "strongest_line_percent_of_area": null, "strongest_line_efficiency_1e-9_per_cm_per_sr": null, "total_efficiency_1e-9_per_cm_per_sr": null, "lines": [{"frequency_cm-1": 25, "symmetry": "E", "kinetic_energy_and_motion": "Nd 99%"}, {"frequency_cm-1": 49, "symmetry": "T2", "kinetic_energy_and_motion": "Nd 91%"}, {"frequency_cm-1": 90, "symmetry": "T2", "kinetic_energy_and_motion": "Nd 87%"}, {"frequency_cm-1": 170, "symmetry": "T2", "kinetic_energy_and_motion": "S 88%; stretches Nd–S"}, {"frequency_cm-1": 189, "symmetry": "T2", "kinetic_energy_and_motion": "S 69%, Nd 31%; stretches Nd–S"}, {"frequency_cm-1": 206, "symmetry": "A1", "kinetic_energy_and_motion": "S 100%; stretches Nd–S"}, {"frequency_cm-1": 244, "symmetry": "T2", "kinetic_energy_and_motion": "S 98%; stretches Nd–S"}, {"frequency_cm-1": 260, "symmetry": "E", "kinetic_energy_and_motion": "S 100%; stretches Nd–S"}, {"frequency_cm-1": 286, "symmetry": "E", "kinetic_energy_and_motion": "S 100%; stretches Nd–S"}], "optical_modes_by_where_symmetry_allows_them": {"Raman": "A1 + 3E", "Raman and infrared": "5T2", "neither Raman nor infrared": "2A2 + 5T1"}}, "ground_state": {"method": "r²SCAN", "program": "our DFT code", "energy_above_hull_meV_per_atom": 39, "magnetic_order_without_4f_moments": "none"}, "notes_on_the_results": {"notes": ["In r²SCAN the crystal has no gap, so any laser would be in resonance.", "Its harmonic spectrum, by frozen waves, leaves it unsettled whether any mode is imaginary. The lowest came out at 15i cm⁻¹ at q = (1/5, 1/5, 0).", "The remaining notes are on the crystal's structure and ground state.", "Learned potentials relaxed some other structures of this formula and put them higher, and DFT didn't calculate them, so one may still be lower."]}, "run_times": {"this_property": ["Our DFT code, r²SCAN DFPT Γ-point phonons with their ground state (14 atoms, 7×7×7 k-mesh): 7.3 min on 16 vCPUs (Intel Xeon)."]}}